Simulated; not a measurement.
{"series": "Core levels of the products of the adsorption of the hydrogen halides on bare Rh(111)", "what_changes": "the halogen", "about": "These values are gathered from the members' own records, and the series may have further members that aren't given here. A pair of members is compared in the methods that have both. The methods disagree on it if two put it in opposite orders, each by more than any stated margin, and it's otherwise too close to tell if one is within that margin. Signs are counted likewise. A percentage is null where the mean size is within the margin. Agreement between methods doesn't show that they're right.", "quantities": [{"quantity": "shift of the named atom's line from the free molecule's, in eV", "methods_and_checks": ["Plane-wave PAW DFT in VASP 6.6.1, as the difference of total energies with and without a core hole, corrected on a surface for the hole's periodic images. Each functional takes the same structure, which r²SCAN+rVV10 in our DFT code relaxed, mostly from a learned potential's proposal. Each element's binding energies are tied to one measured line, so the functionals' agreement on their size shows little, and it's their changes between members that test them. The runs have a frozen core, and on our test molecules r²SCAN's 2p shifts of Al, Si, P and S were on average 6 to 7% larger than all-electron PySCF's, by up to 0.6 eV, and some metals' were off by as large a share or more. A small shift whose initial- and final-state parts nearly cancel can be off by a larger one. A member with unlike atoms of an element gives the sort that its note names. Unless the quantity names an element, that atom can be of another element from one member to the next, as the one that binds comes first. Outside metals each face has its own zero, its vacuum level, so a change of binding energy between faces includes that of their potentials, and spectra wouldn't show it as it stands. Members can differ in their site and coverage, and their own records have the known errors."], "members": [{"member": "HCl", "note": "2p3/2 of Cl, bonded to 3 Rh of the surface; counted from free HCl's Cl bonded to H", "r²SCAN": -3.62, "RPBE": -3.69, "PBEsol": -3.33}, {"member": "HBr", "note": "3d5/2 of Br, bonded to 3 Rh of the surface; counted from free HBr's Br bonded to H", "r²SCAN": -3.14, "RPBE": -3.19, "PBEsol": -2.88}, {"member": "HI", "note": "3d5/2 of I, bonded to 3 Rh of the surface; counted from free HI's I bonded to H; its sort is unchecked against measurements", "r²SCAN": -2.71, "RPBE": -2.81, "PBEsol": -2.49}], "agreement": {"margin": 0.1, "all methods": {"on_each_member's_sign": {"agree": 3, "disagree": 0}, "on_each_pair's_order": {"agree": 3, "disagree": 0}}, "RPBE against r²SCAN": {"on_each_member's_sign": {"agree": 3, "disagree": 0}, "on_each_pair's_order": {"agree": 3, "disagree": 0}, "mean_difference": -0.0733, "mean_absolute_difference_as_percent_of_the_mean_size": 2.3, "mean_absolute_difference_in_changes_between_members_as_percent_of_their_mean_size": 5.5}, "PBEsol against r²SCAN": {"on_each_member's_sign": {"agree": 3, "disagree": 0}, "on_each_pair's_order": {"agree": 3, "disagree": 0}, "mean_difference": 0.257, "mean_absolute_difference_as_percent_of_the_mean_size": 8.1, "mean_absolute_difference_in_changes_between_members_as_percent_of_their_mean_size": 7.7}}}, {"quantity": "shift from the substrate's own line, of a surface atom that the species has changed, in eV", "methods_and_checks": ["Plane-wave PAW DFT in VASP 6.6.1, as the difference of total energies with and without a core hole, corrected on a surface for the hole's periodic images. Each functional takes the same structure, which r²SCAN+rVV10 in our DFT code relaxed, mostly from a learned potential's proposal. Each element's binding energies are tied to one measured line, so the functionals' agreement on their size shows little, and it's their changes between members that test them. The runs have a frozen core, and on our test molecules r²SCAN's 2p shifts of Al, Si, P and S were on average 6 to 7% larger than all-electron PySCF's, by up to 0.6 eV, and some metals' were off by as large a share or more. A small shift whose initial- and final-state parts nearly cancel can be off by a larger one. A member with unlike atoms of an element gives the sort that its note names. Unless the quantity names an element, that atom can be of another element from one member to the next, as the one that binds comes first. Outside metals each face has its own zero, its vacuum level, so a change of binding energy between faces includes that of their potentials, and spectra wouldn't show it as it stands. Members can differ in their site and coverage, and their own records have the known errors."], "members": [{"member": "HCl", "note": "3d5/2 of surface Rh bonded to 9 Rh, and to Cl of the species", "r²SCAN": -0.34, "RPBE": -0.34, "PBEsol": -0.33}, {"member": "HBr", "note": "3d5/2 of surface Rh bonded to 9 Rh, and to Br of the species", "r²SCAN": -0.34, "RPBE": -0.34, "PBEsol": -0.34}, {"member": "HI", "note": "3d5/2 of surface Rh bonded to 9 Rh, and to I of the species; its sort is unchecked against measurements", "r²SCAN": -0.34, "RPBE": -0.35, "PBEsol": -0.34}], "agreement": {"margin": 0.1, "all methods": {"on_each_member's_sign": {"agree": 3, "disagree": 0}, "on_each_pair's_order": {"agree": 0, "disagree": 0, "too_close_to_tell": 3}}, "RPBE against r²SCAN": {"on_each_member's_sign": {"agree": 3, "disagree": 0}, "on_each_pair's_order": {"agree": 0, "disagree": 0, "too_close_to_tell": 3}, "mean_difference": -0.00333, "mean_absolute_difference_as_percent_of_the_mean_size": 1.0, "mean_absolute_difference_in_changes_between_members_as_percent_of_their_mean_size": null}, "PBEsol against r²SCAN": {"on_each_member's_sign": {"agree": 3, "disagree": 0}, "on_each_pair's_order": {"agree": 0, "disagree": 0, "too_close_to_tell": 3}, "mean_difference": 0.00333, "mean_absolute_difference_as_percent_of_the_mean_size": 1.0, "mean_absolute_difference_in_changes_between_members_as_percent_of_their_mean_size": null}}}]}